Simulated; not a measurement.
{"formula": "Ba2Bi2O7", "space_group": "Imma", "property": "self-trapping of a carrier as a small polaron", "of": {"carrier": "electron"}, "method": {"name": "r²SCAN supercell at one k-point, searched from several distortions in PBEsol, with the carrier's self-interaction avoided by taking its energy from an orbital of the distorted, neutral cell and its forces from a run with a twentieth of it", "program": "VASP 6.6.1, with our DFT code for the permittivities", "known_error": "In 34 cases in oxides and halides, of which only three were free holes, it agreed with measurement on whether a carrier traps itself."}, "notes": ["A starting distortion around a single atom was calculated for Bi, and for no other element.", "Only a few of the crystal's bonds and sites were distorted, so a trap elsewhere isn't ruled out.", "The values leave out spin–orbit coupling."], "values": {"trapping_energy_eV": 0.0}, "structure": {"cell": {"a": 8.011, "b": 11.038, "c": 8.175}, "sites": [["Ba", "4a", 0, 0, 0], ["Ba", "4c", 0.25, 0.25, 0.25], ["Bi", "4b", 0, 0, 0.5], ["Bi", "4d", 0.25, 0.25, 0.75], ["O", "4e", 0, 0.25, 0.8512], ["O", "8h", 0, 0.0915, 0.2851], ["O", "16j", 0.204, 0.1192, 0.5673]], "relaxed_in": "r²SCAN", "starting_structure": "a guess, made by putting other elements into another crystal's structure, and relaxing or resizing it with learned potentials"}, "ground_state": {"method": "r²SCAN", "program": "our DFT code", "energy_above_hull_meV_per_atom": 0, "magnetic_order": "none"}, "notes_on_the_results": {"notes": ["The supercell has 88 atoms, and its images lie 11.4 Å apart. In that cell, at one mean-value k-point, away from Γ, VASP relaxed three starting distortions with PBEsol, in which none bound the electron, and then the likeliest of them with r²SCAN. In r²SCAN, at that k-point, the undistorted cell's lowest empty orbital is 65% on O, 30% on Bi and 5% on Ba, counting only what lies within spheres about the atoms, which would miss much of it if it is s-like.", "No self-trapped electron was found. From the likeliest starting structure it spread too far to count as localised in both functionals, even when the forces that it exerts on the atoms were artificially increased. So the trapping energy is given as 0. A large polaron, wider than the cell, isn't ruled out.", "The remaining notes are on the crystal's structure and ground state.", "At its size, the gap in r²SCAN is typically 20 to 40% too narrow, by our tests, and can be under half the real one."]}, "run_times": {"this_property": ["Our DFT code, r²SCAN single point (22 atoms, 3×3×3 k-mesh): 15 s on 4 vCPUs (AMD EPYC).", "Our DFT code, r²SCAN DFPT Γ-point phonons, permittivity and Born charges with their ground state (22 atoms, 4×4×4 k-mesh, further k-points of its own for the field's response): 2.5 min on 16 vCPUs (AMD EPYC).", "pydefect, finite-size charge corrections: 3 s on 4 vCPUs (Intel Xeon)."]}}